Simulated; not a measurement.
{"formula": "MnZn6Ga2", "space_group": "C2/m", "property": "altermagnetism and spin splitting", "method": {"name": "r²SCAN", "program": "dft", "known_error": "Its classing of a given order agreed with a second analysis for all 137 antiferromagnets in our tests, so it is as sure as the calculated order and structure."}, "notes": ["The remaining notes are on the crystal's structure and ground state.", "r²SCAN can give a metal moments that are too large, or that the real one lacks, and can choose the wrong order."], "caution": "The crystal's structure or ground state is in some doubt; see the notes after the results.", "values": {"is_altermagnet": false, "largest_spin_moment_within_a_sphere_μB": 3.61}, "structure": {"cell": {"a": 11.661, "b": 3.86, "c": 6.128, "beta": 107.87}, "sites": [["Mn", "2a", 0, 0, 0], ["Zn", "4i", 0.1133, 0, 0.6649], ["Zn", "4i", 0.2242, 0, 0.3351], ["Zn", "4i", 0.3289, 0, -0.0047], ["Ga", "4i", 0.4459, 0, 0.6746]], "relaxed_in": "r²SCAN", "starting_structure": "a calculated one from the Alexandria database"}, "ground_state": {"method": "r²SCAN", "program": "dft", "energy_above_hull_meV_per_atom": 58, "magnetic_order": "antiferromagnetic"}, "notes_on_the_results": {"notes": ["In the calculated order, spins are opposed in all of the Mn–Mn pairs at 3.86 Å. The real crystal's pattern can be another.", "It isn't an altermagnet, since a translation takes one spin's atoms to the other's, which makes the two spins' bands the same at every k-point. None of the orders that were searched is one.", "The remaining notes are on the crystal's structure and ground state.", "In its magnetic order, a distortion strains the crystal by up to 0.7%, which is averaged out in the structure that is given."]}}